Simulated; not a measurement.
{"material": "amorphous Pb₅₀Ba₄₀Bi₁₀ oxide", "nominal_atomic_percent": {"Ba": 19.51, "Bi": 4.88, "O": 51.22, "Pb": 24.39}, "how_its_cells_were_made": "The learned potential PET-MAD-S 1.6 cooled 6 melts of about 100 atoms (starting temperature 3900 to 4500 K) at 86 to 98 K/ps, with its pressure corrected to DFT's, to 45% of their starting temperature, and then to 300 K in a few ps. VASP, in r²SCAN+rVV10 without spin, then relaxed each glass's atoms and volume at 0 K. Springs kept the hot anions from pairing. So fast a quench leaves more disorder than a real glass has, and the composition may really crystallise or unmix.", "cell": "Number 3 of 6. One cell's values scatter about the glass's.", "atoms_in_the_cell": {"Ba": 20, "Bi": 4, "O": 50, "Pb": 24}, "structure": {"method": "A learned potential's quench, last relaxed in r²SCAN+rVV10 by our DFT code.", "cubic_cell_side_angstrom": 13.215, "positions_angstrom": {"Ba": [[7.13, 12.18, 9.09], [9.14, 11.69, 12.51], [0.66, 0.46, 11.9], [5.06, 8.26, 8.14], [1.39, 11.52, 3.56], [2.25, 7.71, 12.16], [3.5, 5.29, 5.9], [10.79, 8.78, 3.11], [10.85, 12.49, 8.3], [1.83, 2.35, 2.47], [5.65, 9.79, 11.88], [3.35, 8.43, 4.04], [5.84, 3.55, 3.44], [4.51, 0.48, 12.54], [2.54, 4.69, 9.55], [6.86, 7.31, 4.48], [12.83, 4.78, 5.94], [7.74, 6.61, 0.58], [10.2, 7.49, 6.9], [0.69, 6.62, 2.36]], "Bi": [[8.21, 10.2, 6.4], [2.89, 1.37, 6.14], [8.44, 8.33, 9.84], [11.54, 1.24, 1.71]], "O": [[2.63, 12.17, 11.94], [9.42, 12.92, 10.38], [4.4, 2.72, 5.72], [9.87, 7.11, 12.31], [3.55, 9.34, 10.57], [12.17, 1.05, 10.0], [2.68, 0.52, 4.29], [11.47, 12.91, 13.08], [2.8, 7.66, 1.58], [7.35, 2.23, 5.16], [0.39, 9.11, 3.44], [2.63, 12.94, 1.57], [0.17, 4.02, 8.56], [12.41, 12.7, 2.53], [10.04, 6.59, 2.12], [3.86, 5.75, 11.56], [12.57, 7.33, 0.24], [7.56, 5.21, 2.73], [8.93, 8.95, 4.95], [7.98, 10.2, 10.77], [5.79, 6.22, 6.59], [6.19, 12.95, 6.05], [13.18, 2.06, 0.67], [0.92, 6.46, 10.36], [10.05, 10.29, 7.36], [5.21, 11.52, 0.64], [5.32, 12.15, 10.76], [11.88, 1.71, 6.99], [12.35, 2.27, 3.52], [1.33, 2.66, 5.58], [1.99, 4.54, 0.85], [5.15, 10.83, 8.13], [1.42, 6.44, 4.89], [7.71, 8.7, 7.85], [5.47, 9.41, 5.43], [7.22, 4.95, 11.81], [10.68, 9.99, 0.61], [8.59, 6.0, 8.84], [4.5, 6.05, 3.7], [8.75, 5.8, 5.58], [5.91, 8.29, 1.73], [8.93, 0.52, 7.04], [12.65, 6.75, 7.8], [6.55, 7.67, 10.5], [2.23, 2.72, 11.71], [4.34, 2.15, 1.85], [9.43, 2.74, 9.31], [11.76, 7.03, 4.82], [3.82, 10.68, 3.05], [2.82, 6.69, 7.95]], "Pb": [[9.5, 4.91, 3.64], [0.22, 8.21, 5.47], [11.42, 8.63, 12.13], [2.97, 10.96, 0.6], [8.11, 0.18, 5.0], [4.46, 0.11, 2.84], [9.15, 4.74, 10.6], [4.54, 6.46, 1.56], [5.82, 5.56, 10.36], [9.75, 2.6, 7.15], [0.53, 3.88, 12.57], [4.58, 11.28, 6.11], [10.28, 1.58, 11.03], [7.43, 4.97, 7.16], [5.94, 10.4, 2.5], [3.4, 11.4, 9.78], [1.24, 7.98, 8.64], [12.9, 0.99, 5.12], [12.5, 11.25, 0.78], [3.88, 3.89, 12.94], [12.25, 5.6, 9.61], [6.17, 1.82, 6.94], [11.04, 5.72, 0.38], [0.29, 1.87, 8.5]]}}, "density": {"method": "The volume that VASP's r²SCAN+rVV10 gave after the learned potential's quench.", "known_error": "It was 4% from the measured density (root mean square) in 45 oxide glasses and dense films.", "g_per_cm3": 6.73}, "thermal_conductivity": {"method": "Calculated by the harmonic theory of Allen and Feldman, in r²SCAN+rVV10 without spin, by our plane-wave PAW DFT code. That relaxed the cell's atoms again at its volume, to 0.003 eV/Å, and found its force constants by perturbation theory, at 500 eV and Γ. They were interpolated to 4×4×4 wavevectors, with the long-ranged forces of the Born charges. A mode's diffusivity sums its couplings to the others by the heat flux, and we gave that sum's delta function a Gaussian's standard deviation of 0.53 meV, which is four spacings of the lower half of the modes. The modes have Bose–Einstein statistics, and the structure is frozen at every temperature. Anharmonicity, the long free paths of sound waves, any electrons' heat and a film's interfaces are left out.", "known_error": "It usually reads low, and it failed its check on films. For about 55 bulk oxide glasses at room temperature, it gave a median 0.8 of the measured value, and 0.65 to 1.1 for eight in ten. About a quarter of those were measured as diffusivities, which we multiplied by our own heat capacities. For 19 oxide and nitride films the median was 0.8 too, but that range was 0.5 to 1.6, and it predicted the changes between one laboratory's films no better than assuming none. In–Zn and In–Ga–Zn oxides read 0.45 to 0.75, and no oxide of Hf or Zr could be checked. Other temperatures are nearly unchecked, and the cold values can be much lower still, as Si₃N₄'s was at 100 K.", "at_300_k_w_per_m_k": 0.323, "along_x_y_and_z_at_300_k_w_per_m_k": [0.319, 0.323, 0.328], "by_temperature_w_per_m_k": {"100 K": 0.208, "150 K": 0.256, "200 K": 0.289, "250 K": 0.31, "300 K": 0.323, "400 K": 0.339, "500 K": 0.347, "600 K": 0.352}}, "dielectric_response": {"method": "Perturbation theory in r²SCAN+rVV10 by our DFT code, on a shifted 2×2×2 mesh, with the ions' part from the harmonic modes at Γ. One soft mode can dominate that part in a cell.", "known_error": "These weren't themselves checked against measurements. In 356 oxide cells both constants were a median 2% above those of a method in VASP, whose static constant erred by about 25% against measured oxides. That one was 1.6 to 1.8 times too high for five of nine films with much La or Zr, and only 0.4 to 0.6 of the four highest measured constants, those of Nb₂O₅, SrTa₂O₆, LaLuO₃ and a bismuth borate.", "electronic_dielectric_constant": 4.44, "static_dielectric_constant": 14.2, "mean_born_charges_e": {"Ba": 2.69, "Bi": 3.1, "O": -2.43, "Pb": 2.3}}, "run_times": ["r²SCAN+rVV10 relaxation, perturbation theory with a field and Allen–Feldman sums in our DFT code (98 atoms): 3,015 s on 16 vCPUs (AMD EPYC)."]}